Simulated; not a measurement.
{"property": "binding energies and charge levels of a defect pair", "host": "β-Ga₂O₃", "formula": "Ga2O3", "space_group": "C2/m", "defect": "Al on a site of Ga next to Ge on a site of Ga", "symbol": "Al_Ga–Ge_Ga", "method": "The defects' values and the gaps are calculated by DFT, and not measured. The main ones are the hybrid HSE06's, with PBE0's and r²SCAN's beside them where those were obtained. The program is the DFT code, a plane-wave PAW code, at 420 eV, with one mean-value k-point in each supercell. In every functional the cell is held at r²SCAN's lattice, and the host's sites and the distances between them are r²SCAN's. At each charge r²SCAN relaxed many starts in the small cell (sites, bonds made or broken, spins and random moves), and the best of those in the main cell. HSE06 then relaxed the best few at the charges that might be stable, with further starts where a carrier might settle on one atom. PBE0, whose gap is wider, relaxed HSE06's lowest states again. Charged cells have Kumagai and Oba's correction (Phys. Rev. B 89, 195205), by our own code, with the static permittivity. Band edges are the perfect crystal's in the same functional, a hybrid's from a coarse mesh plus r²SCAN's change to a fine one, and they aren't shifted to the measured gap. As a check of the size, r²SCAN's lowest structures were relaxed again in the large cell. There is no spin–orbit coupling, dispersion term or vibrational energy. Each run's spin is collinear and fixed. Open shells with no net spin were tried only on dangling bonds in a covalent crystal, or where some moments had turned over by themselves. Holes on separate anions were mostly tried only with parallel spins, so their net spin is undecided.", "known_error": "Against 60 measured levels of pairs, most of them in Si and none a deep one in an oxide, this method's HSE06 missed by 0.09 eV on average and by at most 0.42, so close levels or spins may be in the wrong order, and 14 of the 60 came out metastable or at or beyond a band's edge. Against 18 measured binding energies HSE06 missed by 0.21 eV on average and by at most 0.74, nearly always binding too strongly. Other functionals' values weren't checked against measurements. Levels in wide-gap oxides and nitrides are probably less sure, since they move with the share of exact exchange. The large cell moved about 95% of r²SCAN's levels and bindings by 0.09 eV or less, though it tends to move a layered host's further. Searching 61 defects again, with three times the random moves, found a lower state in HSE06 for 5 of them, by 0.2 to 0.5 eV, and at 7 of 183 stable charges.", "definitions": "The two parts are nearest neighbours of their kinds of site, and an interstitial lies beside its partner or on an atom beside it. A binding energy is the separate parts' energy less the pair's, so it's positive where they attract. At a fixed charge the parts share it in the cheapest way that their counted states allow, which may leave a hole (h⁺) or an electron (e⁻) to the crystal. At a given Fermi level each has its own stable charge, and electrons come and go at that level. A neutral defect is the lowest of its neutral state and its charged ones with their carriers given to the crystal, at the band's edge or self-trapped. Each charge has the lowest sites, shape and spin that were found for it, so a level may join states on unlike sites. Levels are thermodynamic. Stable charges, structures and unlabelled values are HSE06's. A level at or just beyond an edge is of a localised state, and may lie inside the real gap, above all where HSE06's is too narrow. Another functional's values are for the same charges, from its own valence band, and may lie outside its own gap. They're left out where no such state was obtained in it, or its lowest isn't counted. A state isn't counted if a carrier has over 30% of its weight spread on the far half of the atoms, so shallow, hydrogen-like levels are missing, and such a donor or acceptor shows as charged across the gap. Nor is one in which the host breaks down at an extreme charge, by joining its anions with more holes than the parts bring or by further atoms leaving their sites, though most that have a milder charge's shape do count, as do most pairs with v_O at +2. Such states weren't searched in full. A state's energy is its cell's less the perfect cell's, with its electrons exchanged at the valence band's top and no reservoir for its atoms. Its nearest atoms are in Å from its middle. An atom's moment is the spin in its share of the cell, which can be a neighbour's dangling bond's. A small v is a vacancy.", "band_gap_eV": {"HSE06": 4.18, "PBE0": 4.9, "r2SCAN": 3.03}, "binding_energies": {"at_fixed_charge": [{"reaction": "Al_Ga(0) + Ge_Ga(+1) → Al_Ga–Ge_Ga(+1)", "binding_eV": {"HSE06": 0.01, "PBE0": 0.01, "r2SCAN": 0.02, "r2SCAN_in_the_large_cell": 0.01}}], "by_fermi_level_in_HSE06": [{"fermi_level": "the host's own trapped hole's", "reaction": "Al_Ga(0) + Ge_Ga(+1) → Al_Ga–Ge_Ga(+1)", "binding_eV": {"HSE06": 0.01}}, {"fermi_level": "mid-gap", "reaction": "Al_Ga(0) + Ge_Ga(+1) → Al_Ga–Ge_Ga(+1)", "binding_eV": {"HSE06": 0.01}}, {"fermi_level": "the conduction band's bottom", "reaction": "Al_Ga(0) + Ge_Ga(+1) → Al_Ga–Ge_Ga(+1)", "binding_eV": {"HSE06": 0.01}}], "between_neutral_defects_in_HSE06": {"binding_eV": {"HSE06": 0.01}, "with_their_carriers_in_the_crystal": ["Al_Ga–Ge_Ga(+1)", "Ge_Ga(+1)"]}, "further_apart_in_r2SCAN": {"charge": 1, "about": "Some pairings beyond nearest neighbours, on the nearest pair's kinds of site, each relaxed once at its spin, with no search. A negative energy means that it's bound more strongly.", "pairings": [{"sites_apart_Å": 4.47, "energy_above_the_nearest_pair_eV": {"r2SCAN": 0.01}}]}}, "stable_charges_in_HSE06": [1], "charge_transition_levels": [], "parts_alone": {"Al_Ga": {"stable_charges_in_HSE06": [0], "charge_transition_levels": []}, "Ge_Ga": {"stable_charges_in_HSE06": [1], "charge_transition_levels": []}}, "states": [{"method": "HSE06", "charge": 1, "stable_for_fermi_levels_eV": [0.0, 4.18], "net_spin_μB": 0, "structure": "One Al lies on a 6-fold site of Ga, with 6 O at 1.87 to 1.99 Å. One Ge lies on a 4-fold site of Ga, with 4 O at 1.76 to 1.77 Å. Those two atoms are 3.32 Å apart.", "energy_eV": {"HSE06": 2728.142}, "of_which_Kumagai_Oba_correction_eV": 0.117, "nearest_atoms": ["Al 0.05 -0.76 1.47", "Ge -0.05 0.76 -1.47", "O 0.37 0.72 0.23", "O -0.99 -0.68 -1.78", "O -0.99 2.23 -1.75", "O 1.23 0.77 -2.71", "O -1.79 -0.73 1.11", "O 0.37 -2.19 0.30", "O 1.89 -0.73 2.06", "O -0.12 -2.21 2.81", "O -0.12 0.73 2.78"], "next_state_found": {"method": "HSE06", "higher_by_eV": {"HSE06": 0.12}, "net_spin_μB": 0, "structure": "One Al lies on a 4-fold site of Ga, with 4 O at 1.77 to 1.80 Å. One Ge lies on a 4-fold site of Ga, with 4 O at 1.75 to 1.77 Å. Those two atoms are 3.63 Å apart."}}], "search": {"charges_tried": [-1, 0, 1], "r2SCAN_relaxations_in_the_small_cell": 182, "r2SCAN_relaxations_in_the_main_cell": 12, "HSE06_relaxations": 3}, "host_crystal": {"lattice": "relaxed in r²SCAN", "primitive_cell_Å": ["0.0000 3.0389 0.0000", "-1.3883 0.0000 5.6397", "6.1273 -1.5195 0.0024"], "atoms_Å": ["Ga 0.7000 0.0000 1.6630", "Ga 4.0390 1.5195 3.9792", "Ga 3.9246 0.0000 1.0480", "Ga 0.8144 1.5195 4.5941", "O 1.1667 0.0000 3.4363", "O 3.5723 1.5195 2.2059", "O 2.0360 0.0000 0.3591", "O 2.7030 1.5195 5.2830", "O 5.0319 0.0000 4.2674", "O -0.2929 1.5195 1.3748"], "static_permittivity_in_r2SCAN_xx_yy_zz": [10.2, 10.4, 12.2], "supercells": {"small": {"atoms": 80, "nearest_image_Å": 9.5}, "main": {"atoms": 170, "nearest_image_Å": 12.6, "matrix": [[-2, -2, -1], [-4, 1, 0], [1, -1, -2]], "k_point": [0.23, -0.188, -0.083]}, "large": {"atoms": 340, "nearest_image_Å": 16.3}}}, "notes_on_the_results": {"notes_with_values_in_HSE06_unless_they_name_another_method": ["In HSE06 the host traps a hole by itself, 0.24 eV from the band's edge, so a further one that a defect holds no more than 0.05 eV deeper isn't counted."]}, "run_times": ["search of many r²SCAN relaxations, four at a time, in the small cell, 6 runs (80 atoms): 776 to 1,063 s each on 16 vCPUs (AMD EPYC, Intel Xeon).", "r²SCAN relaxation, in the main cell, 14 runs: 52 to 229 s each on 8 vCPUs (AMD EPYC, Intel Xeon).", "HSE06 band edges, in the primitive cell (10 atoms): 16 s on 32 vCPUs (AMD EPYC).", "r²SCAN band edges, in the primitive cell, 2 runs (10 atoms): 4 to 44 s each on 32 vCPUs (AMD EPYC).", "HSE06 relaxation, in the main cell, 4 runs: 6 to 7 s each on one H100.", "r²SCAN relaxation, in the large cell: 58 s on 32 vCPUs (AMD EPYC).", "r²SCAN relaxation, in the large cell: 7 s on one H100.", "PBE0 relaxation, in the main cell, 2 runs: 6 to 7 s each on one H100.", "PBE0 band edges, in the primitive cell (10 atoms): 13 s on 32 vCPUs (AMD EPYC)."]}